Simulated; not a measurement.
{"formula": "Er2SiO5", "space_group": "C2/c", "property": "electric field gradients and quadrupole couplings", "method": {"name": "r²SCAN", "program": "our DFT code", "known_error": "In our tests on 74 crystals, 83 quadrupole couplings of various elements lay typically 10% from the measured ones, and within 25% four times in five, though small ones can be far off."}, "notes": ["The gradients are for atoms at rest. Vzz is the tensor's principal value of largest size. A coupling is the size of eQVzz/h, for the isotope's tabulated quadrupole moment Q (Stone, IAEA, INDC(NDS)-0833, 2021). A site's number counts its element's sites in the structure's order.", "Any hyperfine field from the 4f moments of Er is left out.", "The remaining notes are on the crystal's structure and ground state.", "Er is calculated as trivalent, with its 4f electrons held in the core, so their moment and levels are left out. Its PAW file is pslibrary's, regenerated with an added f projector that was set by agreement with VASP.", "The gap in r²SCAN is usually too narrow, but the 4f levels that are left out, above all Pr's and Tb's, can really lie inside a wide gap, and make the real one narrower still."], "caution": "Some of these results are doubtful; see the notes after them.", "structure": {"cell": {"a": 14.332, "b": 6.659, "c": 10.281, "beta": 122.24}, "sites": [["Er", "8f", 0.0365, 0.244, 0.465], ["Er", "8f", 0.1405, 0.1255, 0.835], ["Si", "8f", 0.1819, 0.4083, 0.3079], ["O", "8f", 0.0182, 0.0968, 0.8983], ["O", "8f", 0.0888, 0.4982, 0.1404], ["O", "8f", 0.1188, 0.2102, 0.3206], ["O", "8f", 0.2012, 0.4318, 0.9396], ["O", "8f", 0.2025, 0.1478, 0.675]], "relaxed_in": "r²SCAN", "starting_structure": "a calculated one from the Materials Project"}, "values": {"sites": {"Er1": {"Vzz_1e21_V_per_m2": null}, "Er2": {"Vzz_1e21_V_per_m2": null}, "Si": {"Vzz_1e21_V_per_m2": 1.37, "asymmetry": 0.96}, "O1": {"Vzz_1e21_V_per_m2": -0.99, "asymmetry": 0.95, "Vzz_axis": "at 18° to its shortest bond (to Er)", "isotope": "17O", "quadrupole_coupling_size_MHz": 0.613, "highest_NQR_line_MHz": 0.163}, "O2": {"Vzz_1e21_V_per_m2": 3.76, "asymmetry": 0.48, "Vzz_axis": "towards a neighbouring Si", "isotope": "17O", "quadrupole_coupling_size_MHz": 2.33, "highest_NQR_line_MHz": 0.671}, "O3": {"Vzz_1e21_V_per_m2": 3.52, "asymmetry": 0.41, "Vzz_axis": "towards a neighbouring Si", "isotope": "17O", "quadrupole_coupling_size_MHz": 2.18, "highest_NQR_line_MHz": 0.634}, "O4": {"Vzz_1e21_V_per_m2": 3.7, "asymmetry": 0.14, "Vzz_axis": "towards a neighbouring Si", "isotope": "17O", "quadrupole_coupling_size_MHz": 2.29, "highest_NQR_line_MHz": 0.685}, "O5": {"Vzz_1e21_V_per_m2": 4.73, "asymmetry": 0.48, "Vzz_axis": "towards a neighbouring Si", "isotope": "17O", "quadrupole_coupling_size_MHz": 2.93, "highest_NQR_line_MHz": 0.843}}}, "ground_state": {"method": "r²SCAN", "program": "our DFT code", "energy_above_hull_meV_per_atom": 0, "magnetic_order_without_4f_moments": "none"}, "notes_on_the_results": {"notes": ["In 10²¹ V/m², Vzz comes out as +17.5 (asymmetry 0.41) at Er1 and +18.4 (asymmetry 0.66) at Er2. That isn't given as a value, since the 4f electrons are frozen as a round shell, which leaves out their own gradient.", "By Löwdin's projections, O2's p orbital along the axis of Vzz holds 1.64 electrons, and the two across it 1.74 each on average; O4's p orbital along the axis of Vzz holds 1.64 electrons, and the two across it 1.74 each on average; O5's p orbital along the axis of Vzz holds 1.62 electrons, and the two across it 1.75 each on average. These counts move charge from anions to cations, so they compare only between sites with like neighbours, and to about 0.03 electron. In our tests an imbalance of under 0.2 electron followed the gradient poorly.", "Where the asymmetry is near 1, Vzz's sign and axis say little."]}, "run_times": {"this_property": ["Our DFT code, r²SCAN single point with electric field gradients (32 atoms, 108 k-points): 15 s on 16 vCPUs (AMD EPYC).", "Our DFT code, r²SCAN single point (32 atoms, 108 k-points): 26 s on 16 vCPUs (AMD EPYC).", "Together these used 11 vCPU-minutes."]}}